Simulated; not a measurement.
{"material": "amorphous In₂O₃ on GaN", "family": "amorphous insulators on GaN and silicon carbide", "design": {"channel": "GaN", "host": "In", "guest": null, "share": 0.3, "nitrogen": 0}, "what": "one periodic stack of amorphous In₂O₃ and GaN(0001), with two interfaces", "formula": "Ga120In50H18N120O84", "method": "Quenched from the melt with the learned potential PET-MAD, and partly relaxed in r²SCAN with the channel's inner planes held. The barriers use this stack's line-up, HSE06 edges for the channel, and dielectric-dependent PBE0 edges for the vibrating glass. The channel is two mirrored halves, whose backs are capped with hydrogen and face each other across a gap.", "check_against_measurements": {"summary": "Barriers for holes were compared with 18 photoemission values from three groups, mostly of simple oxides on GaN. A change of insulator within one group's values was 0.63 eV off, against 1.03 eV for predicting no change, but among the metal oxides alone it was hardly better than predicting no change. Barriers for electrons failed the same check (1.6 eV off, no better than no change), and oxynitrides, the interface's own dipole and the other properties are unchecked.", "properties": {"barrier for holes": {"bar": "missed, with an error in a change of 0.63 eV, where 0.5 was allowed and predicting no change gives 1.03", "least_change_taken_as_resolved": "0.65 eV"}}, "failed": {"barrier for electrons": "an error in a change of 1.63 eV, against a bar of 0.50 and 1.60 for predicting no change"}}, "known_limit": "Against 12 measured cases on GaN and SiC, ten of this method's conduction edges were within about 0.8 eV, as often high as low. MgO's was about 3 eV too low, and that of an oxide of Al and Ti 1.5 eV too high. So a change in the barrier for electrons between insulators was no better than predicting none.", "caveats": ["By our own rule, a cell is partly crystallised if its cations' strongest Bragg peak is over half a perfect crystal's. Glassy ones have 0.15 to 0.4 of it, and some lie between.", "The hybrid's gaps of these glasses can miss those of real films by about 2 eV either way. Silica's is 9.9 eV against a measured 8.9 (Afanas'ev and Stesmans, 2000), and MgO's barriers on GaN are 2.3 eV for holes and 0.1 for electrons, against a measured 1.2 and 2.8 (Supardan and colleagues, 2019)."], "quench_ps": 13.8, "partly_crystallised": false, "strongest_bragg_peak_of_the_cations": 0.307, "barriers_ev": {"electrons": -2.605, "holes": 1.803}, "r2scan_gap_at_one_k_point_ev": 0.436, "largest_force_left_ev_angstrom": 0.09, "structure_from_learned_potential": {"lattice_angstrom": [[9.567, 5.524, 0.0], [-9.567, 5.524, 0.0], [0.0, 0.0, 47.724]], "sites_fractional": [["Ga", 0.0023, 0.4958, 0.589], ["Ga", 0.1702, 0.8289, 0.5893], ["Ga", 0.0011, 0.9931, 0.5858], ["Ga", 0.1669, 0.3302, 0.5871], ["Ga", 0.3364, 0.6632, 0.5895], ["Ga", 0.3299, 0.1638, 0.5879], ["Ga", 0.504, 0.4963, 0.5887], ["Ga", 0.6714, 0.8287, 0.5893], ["Ga", 0.5008, 0.994, 0.5875], ["Ga", 0.6652, 0.3282, 0.5872], ["Ga", 0.8355, 0.6615, 0.5889], ["Ga", 0.8294, 0.163, 0.5877], ["N", 0.1697, 0.6626, 0.5751], ["N", 0.3333, 0.9959, 0.5747], ["N", 0.1649, 0.1632, 0.5734], ["N", 0.3361, 0.4973, 0.5751], ["N", 0.5031, 0.8281, 0.575], ["N", 0.4995, 0.3297, 0.574], ["N", 0.6706, 0.6627, 0.5748], ["N", 0.8338, 0.9959, 0.5742], ["N", 0.6641, 0.1619, 0.5736], ["N", 0.8348, 0.4957, 0.575], ["N", 0.0021, 0.8259, 0.5746], ["N", 0.9997, 0.3303, 0.5743], ["Ga", 0.1673, 0.6662, 0.5343], ["Ga", 0.3331, 0.9994, 0.5341], ["Ga", 0.1668, 0.1666, 0.5332], ["Ga", 0.3341, 0.5001, 0.5342], ["Ga", 0.5005, 0.8324, 0.5342], ["Ga", 0.4998, 0.3331, 0.5337], ["Ga", 0.6673, 0.6663, 0.5341], ["Ga", 0.8328, 0.9993, 0.5338], ["Ga", 0.6662, 0.166, 0.5334], ["Ga", 0.8338, 0.4996, 0.5341], ["Ga", 0.0004, 0.8317, 0.5338], ["Ga", 0.9998, 0.3331, 0.5338], ["N", 0.0, 0.5, 0.5201], ["N", 0.1667, 0.8333, 0.5201], ["N", 0.0, 0.0, 0.5201], ["N", 0.1667, 0.3333, 0.5201], ["N", 0.3333, 0.6667, 0.5201], ["N", 0.3333, 0.1667, 0.5201], ["N", 0.5, 0.5, 0.5201], ["N", 0.6667, 0.8333, 0.5201], ["N", 0.5, 0.0, 0.5201], ["N", 0.6667, 0.3333, 0.5201], ["N", 0.8333, 0.6667, 0.5201], ["N", 0.8333, 0.1667, 0.5201], ["Ga", 0.0, 0.5, 0.4791], ["Ga", 0.1667, 0.8333, 0.4791], ["Ga", 0.0, 0.0, 0.4791], ["Ga", 0.1667, 0.3333, 0.4791], ["Ga", 0.3333, 0.6667, 0.4791], ["Ga", 0.3333, 0.1667, 0.4791], ["Ga", 0.5, 0.5, 0.4791], ["Ga", 0.6667, 0.8333, 0.4791], ["Ga", 0.5, 0.0, 0.4791], ["Ga", 0.6667, 0.3333, 0.4791], ["Ga", 0.8333, 0.6667, 0.4791], ["Ga", 0.8333, 0.1667, 0.4791], ["N", 0.1667, 0.6667, 0.4657], ["N", 0.3333, 1.0, 0.4657], ["N", 0.1667, 0.1667, 0.4657], ["N", 0.3333, 0.5, 0.4657], ["N", 0.5, 0.8333, 0.4657], ["N", 0.5, 0.3333, 0.4657], ["N", 0.6667, 0.6667, 0.4657], ["N", 0.8333, 1.0, 0.4657], ["N", 0.6667, 0.1667, 0.4657], ["N", 0.8333, 0.5, 0.4657], ["N", 0.0, 0.8333, 0.4657], ["N", 1.0, 0.3333, 0.4657], ["Ga", 0.1667, 0.6667, 0.4247], ["Ga", 0.3333, 1.0, 0.4247], ["Ga", 0.1667, 0.1667, 0.4247], ["Ga", 0.3333, 0.5, 0.4247], ["Ga", 0.5, 0.8333, 0.4247], ["Ga", 0.5, 0.3333, 0.4247], ["Ga", 0.6667, 0.6667, 0.4247], ["Ga", 0.8333, 1.0, 0.4247], ["Ga", 0.6667, 0.1667, 0.4247], ["Ga", 0.8333, 0.5, 0.4247], ["Ga", 0.0, 0.8333, 0.4247], ["Ga", 1.0, 0.3333, 0.4247], ["N", 0.0, 0.5, 0.4112], ["N", 0.1667, 0.8333, 0.4112], ["N", 0.0, 0.0, 0.4112], ["N", 0.1667, 0.3333, 0.4112], ["N", 0.3333, 0.6667, 0.4112], ["N", 0.3333, 0.1667, 0.4112], ["N", 0.5, 0.5, 0.4112], ["N", 0.6667, 0.8333, 0.4112], ["N", 0.5, 0.0, 0.4112], ["N", 0.6667, 0.3333, 0.4112], ["N", 0.8333, 0.6667, 0.4112], ["N", 0.8333, 0.1667, 0.4112], ["Ga", 0.0, 0.5, 0.3702], ["Ga", 0.1667, 0.8333, 0.3702], ["Ga", 0.0, 0.0, 0.3702], ["Ga", 0.1667, 0.3333, 0.3702], ["Ga", 0.3333, 0.6667, 0.3702], ["Ga", 0.3333, 0.1667, 0.3702], ["Ga", 0.5, 0.5, 0.3702], ["Ga", 0.6667, 0.8333, 0.3702], ["Ga", 0.5, 0.0, 0.3702], ["Ga", 0.6667, 0.3333, 0.3702], ["Ga", 0.8333, 0.6667, 0.3702], ["Ga", 0.8333, 0.1667, 0.3702], ["N", 0.1667, 0.6667, 0.3568], ["N", 0.3333, 1.0, 0.3568], ["N", 0.1667, 0.1667, 0.3568], ["N", 0.3333, 0.5, 0.3568], ["N", 0.5, 0.8333, 0.3568], ["N", 0.5, 0.3333, 0.3568], ["N", 0.6667, 0.6667, 0.3568], ["N", 0.8333, 1.0, 0.3568], ["N", 0.6667, 0.1667, 0.3568], ["N", 0.8333, 0.5, 0.3568], ["N", 0.0, 0.8333, 0.3568], ["N", 1.0, 0.3333, 0.3568], ["H", 0.3333, 1.0, 0.3354], ["H", 0.1667, 0.1667, 0.3354], ["H", 0.3333, 0.5, 0.3354], ["H", 0.5, 0.8333, 0.3354], ["H", 0.6667, 0.6667, 0.3354], ["H", 0.6667, 0.1667, 0.3354], ["H", 0.8333, 0.5, 0.3354], ["H", 0.0, 0.8333, 0.3354], ["H", 1.0, 0.3333, 0.3354], ["Ga", 0.0002, 0.5036, 0.9997], ["Ga", 0.1678, 0.837, 0.999], ["Ga", 0.9977, 0.9995, 0.9998], ["Ga", 0.1649, 0.3332, 0.9988], ["Ga", 0.3314, 0.6671, 0.9998], ["Ga", 0.3307, 0.1677, 0.9994], ["Ga", 0.5024, 0.5022, 0.0016], ["Ga", 0.6656, 0.8356, 0.999], ["Ga", 0.4971, 0.0021, 0.0029], ["Ga", 0.6631, 0.3325, 0.9984], ["Ga", 0.836, 0.669, 0.9989], ["Ga", 0.8329, 0.171, 0.9976], ["N", 0.1662, 0.6692, 0.0134], ["N", 0.3294, 0.0026, 0.0144], ["N", 0.1641, 0.1673, 0.0133], ["N", 0.3316, 0.4999, 0.0131], ["N", 0.499, 0.833, 0.0137], ["N", 0.4996, 0.3329, 0.0137], ["N", 0.6695, 0.6715, 0.0134], ["N", 0.8309, 0.0034, 0.0124], ["N", 0.6685, 0.1698, 0.0134], ["N", 0.83, 0.4989, 0.0127], ["N", 0.0005, 0.8349, 0.0135], ["N", 0.0002, 0.3357, 0.0128], ["Ga", 0.1666, 0.6673, 0.054], ["Ga", 0.3319, 0.0002, 0.0545], ["Ga", 0.1666, 0.1668, 0.0539], ["Ga", 0.3325, 0.4996, 0.0539], ["Ga", 0.5002, 0.8327, 0.0543], ["Ga", 0.5003, 0.3326, 0.0541], ["Ga", 0.6678, 0.6679, 0.054], ["Ga", 0.8329, 0.0008, 0.0535], ["Ga", 0.6682, 0.168, 0.054], ["Ga", 0.8326, 0.4997, 0.0536], ["Ga", 0.0003, 0.8335, 0.0539], ["Ga", 0.0001, 0.3334, 0.0536], ["N", 0.0, 0.5, 0.0678], ["N", 0.1667, 0.8333, 0.0678], ["N", 0.0, 0.0, 0.0678], ["N", 0.1667, 0.3333, 0.0678], ["N", 0.3333, 0.6667, 0.0678], ["N", 0.3333, 0.1667, 0.0678], ["N", 0.5, 0.5, 0.0678], ["N", 0.6667, 0.8333, 0.0678], ["N", 0.5, 0.0, 0.0678], ["N", 0.6667, 0.3333, 0.0678], ["N", 0.8333, 0.6667, 0.0678], ["N", 0.8333, 0.1667, 0.0678], ["Ga", 0.0, 0.5, 0.1088], ["Ga", 0.1667, 0.8333, 0.1088], ["Ga", 0.0, 0.0, 0.1088], ["Ga", 0.1667, 0.3333, 0.1088], ["Ga", 0.3333, 0.6667, 0.1088], ["Ga", 0.3333, 0.1667, 0.1088], ["Ga", 0.5, 0.5, 0.1088], ["Ga", 0.6667, 0.8333, 0.1088], ["Ga", 0.5, 0.0, 0.1088], ["Ga", 0.6667, 0.3333, 0.1088], ["Ga", 0.8333, 0.6667, 0.1088], ["Ga", 0.8333, 0.1667, 0.1088], ["N", 0.1667, 0.6667, 0.1223], ["N", 0.3333, 1.0, 0.1223], ["N", 0.1667, 0.1667, 0.1223], ["N", 0.3333, 0.5, 0.1223], ["N", 0.5, 0.8333, 0.1223], ["N", 0.5, 0.3333, 0.1223], ["N", 0.6667, 0.6667, 0.1223], ["N", 0.8333, 1.0, 0.1223], ["N", 0.6667, 0.1667, 0.1223], ["N", 0.8333, 0.5, 0.1223], ["N", 0.0, 0.8333, 0.1223], ["N", 1.0, 0.3333, 0.1223], ["Ga", 0.1667, 0.6667, 0.1633], ["Ga", 0.3333, 1.0, 0.1633], ["Ga", 0.1667, 0.1667, 0.1633], ["Ga", 0.3333, 0.5, 0.1633], ["Ga", 0.5, 0.8333, 0.1633], ["Ga", 0.5, 0.3333, 0.1633], ["Ga", 0.6667, 0.6667, 0.1633], ["Ga", 0.8333, 1.0, 0.1633], ["Ga", 0.6667, 0.1667, 0.1633], ["Ga", 0.8333, 0.5, 0.1633], ["Ga", 0.0, 0.8333, 0.1633], ["Ga", 1.0, 0.3333, 0.1633], ["N", 0.0, 0.5, 0.1767], ["N", 0.1667, 0.8333, 0.1767], ["N", 0.0, 0.0, 0.1767], ["N", 0.1667, 0.3333, 0.1767], ["N", 0.3333, 0.6667, 0.1767], ["N", 0.3333, 0.1667, 0.1767], ["N", 0.5, 0.5, 0.1767], ["N", 0.6667, 0.8333, 0.1767], ["N", 0.5, 0.0, 0.1767], ["N", 0.6667, 0.3333, 0.1767], ["N", 0.8333, 0.6667, 0.1767], ["N", 0.8333, 0.1667, 0.1767], ["Ga", 0.0, 0.5, 0.2177], ["Ga", 0.1667, 0.8333, 0.2177], ["Ga", 0.0, 0.0, 0.2177], ["Ga", 0.1667, 0.3333, 0.2177], ["Ga", 0.3333, 0.6667, 0.2177], ["Ga", 0.3333, 0.1667, 0.2177], ["Ga", 0.5, 0.5, 0.2177], ["Ga", 0.6667, 0.8333, 0.2177], ["Ga", 0.5, 0.0, 0.2177], ["Ga", 0.6667, 0.3333, 0.2177], ["Ga", 0.8333, 0.6667, 0.2177], ["Ga", 0.8333, 0.1667, 0.2177], ["N", 0.1667, 0.6667, 0.2311], ["N", 0.3333, 1.0, 0.2311], ["N", 0.1667, 0.1667, 0.2311], ["N", 0.3333, 0.5, 0.2311], ["N", 0.5, 0.8333, 0.2311], ["N", 0.5, 0.3333, 0.2311], ["N", 0.6667, 0.6667, 0.2311], ["N", 0.8333, 1.0, 0.2311], ["N", 0.6667, 0.1667, 0.2311], ["N", 0.8333, 0.5, 0.2311], ["N", 0.0, 0.8333, 0.2311], ["N", 1.0, 0.3333, 0.2311], ["H", 0.3333, 1.0, 0.2525], ["H", 0.1667, 0.1667, 0.2525], ["H", 0.3333, 0.5, 0.2525], ["H", 0.5, 0.8333, 0.2525], ["H", 0.6667, 0.6667, 0.2525], ["H", 0.6667, 0.1667, 0.2525], ["H", 0.8333, 0.5, 0.2525], ["H", 0.0, 0.8333, 0.2525], ["H", 1.0, 0.3333, 0.2525], ["O", 0.9351, 0.8436, 0.8493], ["O", 0.7398, 0.4373, 0.9015], ["O", 0.9907, 0.9631, 0.7329], ["O", 0.0842, 0.1494, 0.8503], ["O", 0.1609, 0.792, 0.7415], ["O", 0.8559, 0.8098, 0.6805], ["O", 0.0975, 0.9826, 0.7889], ["In", 0.6785, 0.6503, 0.6544], ["In", 0.5042, 0.9007, 0.8774], ["O", 0.8913, 0.2571, 0.8371], ["In", 0.0155, 0.8536, 0.9357], ["O", 0.3389, 0.7618, 0.7903], ["In", 0.2503, 0.1926, 0.8816], ["O", 0.55, 0.0387, 0.8446], ["O", 0.525, 0.6184, 0.7888], ["O", 0.8201, 0.1566, 0.6254], ["In", 0.8863, 0.939, 0.7755], ["O", 0.4348, 0.152, 0.7887], ["O", 0.0837, 0.0343, 0.9058], ["In", 0.8194, 0.6462, 0.8307], ["In", 0.1179, 0.2926, 0.8186], ["In", 0.1798, 0.6167, 0.7592], ["In", 0.1764, 0.1382, 0.7054], ["In", 0.0603, 0.7787, 0.7811], ["O", 0.6705, 0.8112, 0.6276], ["In", 0.6727, 0.1307, 0.7018], ["O", 0.8256, 0.7683, 0.9089], ["In", 0.8507, 0.4723, 0.714], ["O", 0.9919, 0.4416, 0.9052], ["O", 0.5011, 0.6419, 0.6729], ["O", 0.6595, 0.3178, 0.6256], ["O", 0.3703, 0.6405, 0.7432], ["O", 0.0141, 0.1425, 0.6825], ["O", 0.8421, 0.6554, 0.6287], ["In", 0.6042, 0.1736, 0.7637], ["In", 0.6724, 0.6689, 0.9401], ["In", 0.8379, 0.3583, 0.938], ["In", 0.8782, 0.937, 0.8826], ["In", 0.3497, 0.4559, 0.7658], ["O", 0.1785, 0.2659, 0.7423], ["O", 0.6536, 0.6127, 0.8543], ["O", 0.8439, 0.6807, 0.9608], ["In", 0.2587, 0.1488, 0.7675], ["O", 0.4015, 0.3852, 0.8582], ["O", 0.7125, 0.8788, 0.8033], ["In", 0.821, 0.9503, 0.7072], ["In", 0.123, 0.9854, 0.8343], ["O", 0.364, 0.7287, 0.9048], ["In", 0.3682, 0.6408, 0.7014], ["O", 0.6513, 0.829, 0.9595], ["O", 0.001, 0.5143, 0.9612], ["O", 0.0324, 0.4573, 0.7308], ["O", 0.3025, 0.3025, 0.7987], ["In", 0.5383, 0.8297, 0.7688], ["In", 0.4769, 0.1507, 0.6426], ["In", 0.3358, 0.4382, 0.6507], ["O", 0.6904, 0.9022, 0.8606], ["O", 0.8509, 0.1927, 0.9587], ["O", 0.4004, 0.7078, 0.8483], ["O", 0.3291, 0.1103, 0.8453], ["In", 0.8563, 0.4009, 0.814], ["O", 0.4789, 0.9981, 0.9655], ["O", 0.337, 0.1292, 0.7295], ["O", 0.339, 0.3123, 0.684], ["In", 0.5756, 0.4521, 0.8862], ["O", 0.5195, 0.9888, 0.7347], ["In", 0.4633, 0.304, 0.8241], ["O", 0.4952, 0.9856, 0.6262], ["O", 0.8885, 0.1219, 0.9], ["O", 0.3414, 0.7963, 0.6821], ["In", 0.1693, 0.6528, 0.6524], ["O", 0.1657, 0.8353, 0.9605], ["In", 0.3389, 0.9507, 0.7104], ["O", 0.5161, 0.5047, 0.9636], ["O", 0.9513, 0.5689, 0.8446], ["In", 0.6812, 0.6219, 0.7597], ["In", 0.5261, 0.8426, 0.6499], ["In", 0.4034, 0.974, 0.8135], ["O", 0.8531, 0.6277, 0.7381], ["O", 0.1612, 0.4382, 0.7838], ["O", 0.188, 0.8361, 0.821], ["O", 0.6572, 0.3131, 0.9591], ["O", 0.8412, 0.3271, 0.6822], ["O", 0.1982, 0.4893, 0.6774], ["In", 0.1968, 0.6433, 0.8263], ["In", 0.9788, 0.2764, 0.7595], ["O", 0.6612, 0.2948, 0.7273], ["In", 0.3511, 0.3635, 0.9394], ["O", 0.0004, 0.9826, 0.6244], ["O", 0.679, 0.4268, 0.815], ["O", 0.0895, 0.7478, 0.9075], ["O", 0.0031, 0.4989, 0.6277], ["In", 0.5119, 0.3335, 0.7058], ["O", 0.3202, 0.1645, 0.6256], ["O", 0.6708, 0.9612, 0.6824], ["O", 0.5925, 0.0196, 0.7904], ["O", 0.3299, 0.6733, 0.9611], ["O", 0.5346, 0.0194, 0.9125], ["O", 0.8136, 0.3009, 0.7761], ["O", 0.1594, 0.9463, 0.6873], ["O", 0.8576, 0.1538, 0.7247], ["O", 0.1669, 0.3231, 0.9597], ["In", 0.5802, 0.7179, 0.8308], ["O", 0.0355, 0.585, 0.7924], ["O", 0.162, 0.4601, 0.8485], ["O", 0.4262, 0.2611, 0.9087], ["O", 0.2046, 0.3469, 0.9006], ["O", 0.3366, 0.1817, 0.961], ["O", 0.5099, 0.453, 0.7414], ["O", 0.8514, 0.7297, 0.7893], ["In", 0.0079, 0.3029, 0.8777], ["In", 0.0204, 0.8436, 0.6503], ["In", 0.495, 0.8536, 0.9413], ["In", 0.3392, 0.5471, 0.8822], ["In", 0.7356, 0.054, 0.8259], ["In", 0.0208, 0.3265, 0.6966], ["O", 0.996, 0.6365, 0.6803], ["O", 0.5135, 0.4965, 0.6271], ["In", 0.9955, 0.7887, 0.7123], ["In", 0.9329, 0.5841, 0.8881], ["O", 0.9543, 0.1378, 0.7915], ["O", 0.6893, 0.4827, 0.6807], ["In", 0.1679, 0.6674, 0.9378], ["O", 0.3397, 0.6627, 0.6285], ["O", 0.707, 0.8256, 0.7455], ["O", 0.4939, 0.1319, 0.6846], ["O", 0.1605, 0.3215, 0.6258], ["In", 0.8249, 0.4609, 0.65], ["In", 0.0011, 0.1547, 0.9376], ["O", 0.1639, 0.8144, 0.6281], ["In", 0.9795, 0.1426, 0.6402], ["O", 0.496, 0.5538, 0.9103], ["O", 0.9854, 0.9926, 0.9615], ["In", 0.4796, 0.146, 0.9382]]}, "structure_after_r2scan": {"lattice_angstrom": [[9.567, 5.524, 0.0], [-9.567, 5.524, 0.0], [0.0, 0.0, 47.724]], "sites_fractional": [["Ga", 0.0008, 0.4978, 0.5888], ["Ga", 0.1683, 0.8317, 0.5889], ["Ga", 0.999, 0.9961, 0.586], ["Ga", 0.1659, 0.3328, 0.5867], ["Ga", 0.3346, 0.6651, 0.5892], ["Ga", 0.3272, 0.1655, 0.5875], ["Ga", 0.5027, 0.4984, 0.5886], ["Ga", 0.6695, 0.8312, 0.5889], ["Ga", 0.4986, 0.9963, 0.5871], ["Ga", 0.6634, 0.3301, 0.5867], ["Ga", 0.8338, 0.6642, 0.5885], ["Ga", 0.8271, 0.1651, 0.5874], ["N", 0.1682, 0.665, 0.5754], ["N", 0.3316, 0.998, 0.5746], ["N", 0.1628, 0.1653, 0.5735], ["N", 0.3353, 0.4998, 0.5752], ["N", 0.5012, 0.8302, 0.5752], ["N", 0.4976, 0.3317, 0.5741], ["N", 0.669, 0.6651, 0.5749], ["N", 0.8319, 0.9982, 0.5743], ["N", 0.6622, 0.1638, 0.5736], ["N", 0.8335, 0.498, 0.5752], ["N", 0.0006, 0.8291, 0.5748], ["N", 0.9982, 0.3324, 0.5744], ["Ga", 0.1671, 0.6665, 0.5341], ["Ga", 0.333, 0.9997, 0.5338], ["Ga", 0.1665, 0.1668, 0.533], ["Ga", 0.334, 0.5004, 0.5339], ["Ga", 0.5003, 0.8327, 0.534], ["Ga", 0.4996, 0.3334, 0.5335], ["Ga", 0.6671, 0.6666, 0.5339], ["Ga", 0.8327, 0.9997, 0.5336], ["Ga", 0.6661, 0.1663, 0.5331], ["Ga", 0.8337, 0.5, 0.5339], ["Ga", 0.0002, 0.8324, 0.5336], ["Ga", 0.9997, 0.3334, 0.5336], ["N", 0.0, 0.5, 0.5201], ["N", 0.1667, 0.8333, 0.5201], ["N", 0.0, 0.0, 0.5201], ["N", 0.1667, 0.3333, 0.5201], ["N", 0.3333, 0.6667, 0.5201], ["N", 0.3333, 0.1667, 0.5201], ["N", 0.5, 0.5, 0.5201], ["N", 0.6667, 0.8333, 0.5201], ["N", 0.5, 0.0, 0.5201], ["N", 0.6667, 0.3333, 0.5201], ["N", 0.8333, 0.6667, 0.5201], ["N", 0.8333, 0.1667, 0.5201], ["Ga", 0.0, 0.5, 0.4791], ["Ga", 0.1667, 0.8333, 0.4791], ["Ga", 0.0, 0.0, 0.4791], ["Ga", 0.1667, 0.3333, 0.4791], ["Ga", 0.3333, 0.6667, 0.4791], ["Ga", 0.3333, 0.1667, 0.4791], ["Ga", 0.5, 0.5, 0.4791], ["Ga", 0.6667, 0.8333, 0.4791], ["Ga", 0.5, 0.0, 0.4791], ["Ga", 0.6667, 0.3333, 0.4791], ["Ga", 0.8333, 0.6667, 0.4791], ["Ga", 0.8333, 0.1667, 0.4791], ["N", 0.1667, 0.6667, 0.4657], ["N", 0.3333, 1.0, 0.4657], ["N", 0.1667, 0.1667, 0.4657], ["N", 0.3333, 0.5, 0.4657], ["N", 0.5, 0.8333, 0.4657], ["N", 0.5, 0.3333, 0.4657], ["N", 0.6667, 0.6667, 0.4657], ["N", 0.8333, 1.0, 0.4657], ["N", 0.6667, 0.1667, 0.4657], ["N", 0.8333, 0.5, 0.4657], ["N", 0.0, 0.8333, 0.4657], ["N", 1.0, 0.3333, 0.4657], ["Ga", 0.1667, 0.6667, 0.4247], ["Ga", 0.3333, 1.0, 0.4247], ["Ga", 0.1667, 0.1667, 0.4247], ["Ga", 0.3333, 0.5, 0.4247], ["Ga", 0.5, 0.8333, 0.4247], ["Ga", 0.5, 0.3333, 0.4247], ["Ga", 0.6667, 0.6667, 0.4247], ["Ga", 0.8333, 1.0, 0.4247], ["Ga", 0.6667, 0.1667, 0.4247], ["Ga", 0.8333, 0.5, 0.4247], ["Ga", 0.0, 0.8333, 0.4247], ["Ga", 1.0, 0.3333, 0.4247], ["N", 0.0, 0.5, 0.4112], ["N", 0.1667, 0.8333, 0.4112], ["N", 0.0, 0.0, 0.4112], ["N", 0.1667, 0.3333, 0.4112], ["N", 0.3333, 0.6667, 0.4112], ["N", 0.3333, 0.1667, 0.4112], ["N", 0.5, 0.5, 0.4112], ["N", 0.6667, 0.8333, 0.4112], ["N", 0.5, 0.0, 0.4112], ["N", 0.6667, 0.3333, 0.4112], ["N", 0.8333, 0.6667, 0.4112], ["N", 0.8333, 0.1667, 0.4112], ["Ga", 0.0, 0.5, 0.3702], ["Ga", 0.1667, 0.8333, 0.3702], ["Ga", 0.0, 0.0, 0.3702], ["Ga", 0.1667, 0.3333, 0.3702], ["Ga", 0.3333, 0.6667, 0.3702], ["Ga", 0.3333, 0.1667, 0.3702], ["Ga", 0.5, 0.5, 0.3702], ["Ga", 0.6667, 0.8333, 0.3702], ["Ga", 0.5, 0.0, 0.3702], ["Ga", 0.6667, 0.3333, 0.3702], ["Ga", 0.8333, 0.6667, 0.3702], ["Ga", 0.8333, 0.1667, 0.3702], ["N", 0.1667, 0.6667, 0.3568], ["N", 0.3333, 1.0, 0.3568], ["N", 0.1667, 0.1667, 0.3568], ["N", 0.3333, 0.5, 0.3568], ["N", 0.5, 0.8333, 0.3568], ["N", 0.5, 0.3333, 0.3568], ["N", 0.6667, 0.6667, 0.3568], ["N", 0.8333, 1.0, 0.3568], ["N", 0.6667, 0.1667, 0.3568], ["N", 0.8333, 0.5, 0.3568], ["N", 0.0, 0.8333, 0.3568], ["N", 1.0, 0.3333, 0.3568], ["H", 0.3333, 1.0, 0.3354], ["H", 0.1667, 0.1667, 0.3354], ["H", 0.3333, 0.5, 0.3354], ["H", 0.5, 0.8333, 0.3354], ["H", 0.6667, 0.6667, 0.3354], ["H", 0.6667, 0.1667, 0.3354], ["H", 0.8333, 0.5, 0.3354], ["H", 0.0, 0.8333, 0.3354], ["H", 1.0, 0.3333, 0.3354], ["Ga", 0.0014, 0.5043, 0.0002], ["Ga", 0.1676, 0.8382, 0.9994], ["Ga", 0.9983, 0.0001, 0.0002], ["Ga", 0.1649, 0.3335, 0.9991], ["Ga", 0.332, 0.6685, 0.0002], ["Ga", 0.3311, 0.1685, 0.9999], ["Ga", 0.5029, 0.5024, 0.0019], ["Ga", 0.6653, 0.8359, 0.9991], ["Ga", 0.4977, 0.0035, 0.003], ["Ga", 0.6635, 0.3326, 0.9988], ["Ga", 0.8358, 0.6697, 0.999], ["Ga", 0.8338, 0.1701, 0.9989], ["N", 0.1668, 0.6706, 0.0135], ["N", 0.3299, 0.0033, 0.0144], ["N", 0.1646, 0.168, 0.0134], ["N", 0.3321, 0.5007, 0.0128], ["N", 0.4996, 0.8344, 0.0136], ["N", 0.5003, 0.3336, 0.0138], ["N", 0.6696, 0.672, 0.0132], ["N", 0.8312, 0.0024, 0.0126], ["N", 0.6693, 0.1704, 0.0136], ["N", 0.8309, 0.4999, 0.0125], ["N", 0.0003, 0.8352, 0.0135], ["N", 0.0009, 0.3363, 0.013], ["Ga", 0.1667, 0.6675, 0.0542], ["Ga", 0.3319, 0.0003, 0.0547], ["Ga", 0.1665, 0.1669, 0.0541], ["Ga", 0.3325, 0.4997, 0.0541], ["Ga", 0.5003, 0.833, 0.0544], ["Ga", 0.5003, 0.3327, 0.0544], ["Ga", 0.6679, 0.6681, 0.0542], ["Ga", 0.8329, 0.0004, 0.0538], ["Ga", 0.668, 0.168, 0.0543], ["Ga", 0.8326, 0.4999, 0.0538], ["Ga", 0.0002, 0.8335, 0.0541], ["Ga", 0.0003, 0.3336, 0.054], ["N", 0.0, 0.5, 0.0678], ["N", 0.1667, 0.8333, 0.0678], ["N", 0.0, 0.0, 0.0678], ["N", 0.1667, 0.3333, 0.0678], ["N", 0.3333, 0.6667, 0.0678], ["N", 0.3333, 0.1667, 0.0678], ["N", 0.5, 0.5, 0.0678], ["N", 0.6667, 0.8333, 0.0678], ["N", 0.5, 0.0, 0.0678], ["N", 0.6667, 0.3333, 0.0678], ["N", 0.8333, 0.6667, 0.0678], ["N", 0.8333, 0.1667, 0.0678], ["Ga", 0.0, 0.5, 0.1088], ["Ga", 0.1667, 0.8333, 0.1088], ["Ga", 0.0, 0.0, 0.1088], ["Ga", 0.1667, 0.3333, 0.1088], ["Ga", 0.3333, 0.6667, 0.1088], ["Ga", 0.3333, 0.1667, 0.1088], ["Ga", 0.5, 0.5, 0.1088], ["Ga", 0.6667, 0.8333, 0.1088], ["Ga", 0.5, 0.0, 0.1088], ["Ga", 0.6667, 0.3333, 0.1088], ["Ga", 0.8333, 0.6667, 0.1088], ["Ga", 0.8333, 0.1667, 0.1088], ["N", 0.1667, 0.6667, 0.1223], ["N", 0.3333, 1.0, 0.1223], ["N", 0.1667, 0.1667, 0.1223], ["N", 0.3333, 0.5, 0.1223], ["N", 0.5, 0.8333, 0.1223], ["N", 0.5, 0.3333, 0.1223], ["N", 0.6667, 0.6667, 0.1223], ["N", 0.8333, 1.0, 0.1223], ["N", 0.6667, 0.1667, 0.1223], ["N", 0.8333, 0.5, 0.1223], ["N", 0.0, 0.8333, 0.1223], ["N", 1.0, 0.3333, 0.1223], ["Ga", 0.1667, 0.6667, 0.1633], ["Ga", 0.3333, 1.0, 0.1633], ["Ga", 0.1667, 0.1667, 0.1633], ["Ga", 0.3333, 0.5, 0.1633], ["Ga", 0.5, 0.8333, 0.1633], ["Ga", 0.5, 0.3333, 0.1633], ["Ga", 0.6667, 0.6667, 0.1633], ["Ga", 0.8333, 1.0, 0.1633], ["Ga", 0.6667, 0.1667, 0.1633], ["Ga", 0.8333, 0.5, 0.1633], ["Ga", 0.0, 0.8333, 0.1633], ["Ga", 1.0, 0.3333, 0.1633], ["N", 0.0, 0.5, 0.1767], ["N", 0.1667, 0.8333, 0.1767], ["N", 0.0, 0.0, 0.1767], ["N", 0.1667, 0.3333, 0.1767], ["N", 0.3333, 0.6667, 0.1767], ["N", 0.3333, 0.1667, 0.1767], ["N", 0.5, 0.5, 0.1767], ["N", 0.6667, 0.8333, 0.1767], ["N", 0.5, 0.0, 0.1767], ["N", 0.6667, 0.3333, 0.1767], ["N", 0.8333, 0.6667, 0.1767], ["N", 0.8333, 0.1667, 0.1767], ["Ga", 0.0, 0.5, 0.2177], ["Ga", 0.1667, 0.8333, 0.2177], ["Ga", 0.0, 0.0, 0.2177], ["Ga", 0.1667, 0.3333, 0.2177], ["Ga", 0.3333, 0.6667, 0.2177], ["Ga", 0.3333, 0.1667, 0.2177], ["Ga", 0.5, 0.5, 0.2177], ["Ga", 0.6667, 0.8333, 0.2177], ["Ga", 0.5, 0.0, 0.2177], ["Ga", 0.6667, 0.3333, 0.2177], ["Ga", 0.8333, 0.6667, 0.2177], ["Ga", 0.8333, 0.1667, 0.2177], ["N", 0.1667, 0.6667, 0.2311], ["N", 0.3333, 1.0, 0.2311], ["N", 0.1667, 0.1667, 0.2311], ["N", 0.3333, 0.5, 0.2311], ["N", 0.5, 0.8333, 0.2311], ["N", 0.5, 0.3333, 0.2311], ["N", 0.6667, 0.6667, 0.2311], ["N", 0.8333, 1.0, 0.2311], ["N", 0.6667, 0.1667, 0.2311], ["N", 0.8333, 0.5, 0.2311], ["N", 0.0, 0.8333, 0.2311], ["N", 1.0, 0.3333, 0.2311], ["H", 0.3333, 1.0, 0.2525], ["H", 0.1667, 0.1667, 0.2525], ["H", 0.3333, 0.5, 0.2525], ["H", 0.5, 0.8333, 0.2525], ["H", 0.6667, 0.6667, 0.2525], ["H", 0.6667, 0.1667, 0.2525], ["H", 0.8333, 0.5, 0.2525], ["H", 0.0, 0.8333, 0.2525], ["H", 1.0, 0.3333, 0.2525], ["O", 0.9132, 0.8538, 0.8491], ["O", 0.7127, 0.4496, 0.9015], ["O", 0.9838, 0.9792, 0.7332], ["O", 0.0658, 0.1604, 0.8495], ["O", 0.1509, 0.8083, 0.742], ["O", 0.8505, 0.8227, 0.6808], ["O", 0.0794, 0.9903, 0.7884], ["In", 0.6757, 0.6609, 0.6539], ["In", 0.4762, 0.8997, 0.877], ["O", 0.862, 0.2601, 0.8383], ["In", 0.0092, 0.8545, 0.9357], ["O", 0.323, 0.7732, 0.7904], ["In", 0.2316, 0.1976, 0.8812], ["O", 0.5178, 0.0386, 0.8446], ["O", 0.5093, 0.6344, 0.7873], ["O", 0.8159, 0.1634, 0.6254], ["In", 0.8715, 0.955, 0.7753], ["O", 0.4131, 0.1605, 0.7879], ["O", 0.0694, 0.0352, 0.9051], ["In", 0.7973, 0.6546, 0.8317], ["In", 0.1104, 0.3074, 0.8177], ["In", 0.1671, 0.632, 0.7589], ["In", 0.1741, 0.1577, 0.7034], ["In", 0.0334, 0.7822, 0.7802], ["O", 0.6685, 0.8192, 0.6276], ["In", 0.6668, 0.1466, 0.7017], ["O", 0.8156, 0.7698, 0.9085], ["In", 0.8409, 0.4914, 0.7125], ["O", 0.9587, 0.4308, 0.9039], ["O", 0.5015, 0.6576, 0.6736], ["O", 0.6547, 0.3236, 0.6255], ["O", 0.3577, 0.657, 0.7427], ["O", 0.0046, 0.1558, 0.6827], ["O", 0.8386, 0.6621, 0.6287], ["In", 0.5858, 0.1855, 0.7633], ["In", 0.6666, 0.6648, 0.9398], ["In", 0.8388, 0.3512, 0.9401], ["In", 0.8543, 0.9368, 0.883], ["In", 0.3369, 0.469, 0.764], ["O", 0.1714, 0.2849, 0.7401], ["O", 0.6284, 0.6256, 0.8537], ["O", 0.8415, 0.6834, 0.9606], ["In", 0.2353, 0.1562, 0.7658], ["O", 0.3767, 0.3917, 0.8572], ["O", 0.6983, 0.8966, 0.8031], ["In", 0.8169, 0.9668, 0.7065], ["In", 0.1005, 0.9924, 0.8335], ["O", 0.3443, 0.7285, 0.9051], ["In", 0.3647, 0.6574, 0.701], ["O", 0.6469, 0.8266, 0.9593], ["O", 0.0044, 0.5127, 0.9614], ["O", 0.0167, 0.4717, 0.7312], ["O", 0.2884, 0.3149, 0.7969], ["In", 0.5234, 0.8451, 0.7677], ["In", 0.4724, 0.1562, 0.6419], ["In", 0.3334, 0.4607, 0.6496], ["O", 0.6661, 0.9084, 0.8608], ["O", 0.8514, 0.1879, 0.9598], ["O", 0.3761, 0.7113, 0.8481], ["O", 0.3062, 0.1184, 0.8447], ["In", 0.8373, 0.4103, 0.8157], ["O", 0.4821, 0.0046, 0.9654], ["O", 0.3291, 0.1449, 0.7289], ["O", 0.3362, 0.3315, 0.6828], ["In", 0.5525, 0.4579, 0.8842], ["O", 0.5082, 0.0021, 0.7346], ["In", 0.4406, 0.3092, 0.8231], ["O", 0.4908, 0.9906, 0.6261], ["O", 0.8714, 0.1194, 0.9011], ["O", 0.3355, 0.8104, 0.6818], ["In", 0.1658, 0.6624, 0.6521], ["O", 0.1627, 0.8387, 0.9607], ["In", 0.3317, 0.966, 0.7092], ["O", 0.5167, 0.5028, 0.9637], ["O", 0.9303, 0.5787, 0.8455], ["In", 0.6702, 0.64, 0.7584], ["In", 0.5258, 0.8529, 0.6496], ["In", 0.3787, 0.9798, 0.8121], ["O", 0.8484, 0.6467, 0.7388], ["O", 0.1497, 0.4534, 0.783], ["O", 0.1646, 0.8422, 0.8209], ["O", 0.6571, 0.3128, 0.9592], ["O", 0.8358, 0.341, 0.6822], ["O", 0.1924, 0.5032, 0.6783], ["In", 0.1756, 0.6515, 0.826], ["In", 0.9594, 0.2947, 0.76], ["O", 0.6548, 0.3116, 0.7275], ["In", 0.3486, 0.3651, 0.94], ["O", 0.9953, 0.99, 0.6249], ["O", 0.6576, 0.4323, 0.8178], ["O", 0.0761, 0.7433, 0.9081], ["O", 0.0008, 0.5059, 0.6279], ["In", 0.5055, 0.3476, 0.705], ["O", 0.3127, 0.1651, 0.6253], ["O", 0.6613, 0.9734, 0.6832], ["O", 0.5713, 0.0305, 0.7903], ["O", 0.3295, 0.6796, 0.9614], ["O", 0.5216, 0.0196, 0.9121], ["O", 0.7917, 0.3069, 0.7782], ["O", 0.1548, 0.9632, 0.6869], ["O", 0.8474, 0.1677, 0.7251], ["O", 0.1647, 0.323, 0.9598], ["In", 0.558, 0.7297, 0.8293], ["O", 0.0163, 0.5925, 0.7923], ["O", 0.1374, 0.4656, 0.8476], ["O", 0.4093, 0.2631, 0.9077], ["O", 0.1781, 0.3466, 0.8999], ["O", 0.3371, 0.1849, 0.9614], ["O", 0.502, 0.4695, 0.7404], ["O", 0.8297, 0.7398, 0.7901], ["In", 0.9841, 0.2972, 0.8767], ["In", 0.0155, 0.8497, 0.6499], ["In", 0.4935, 0.8575, 0.9415], ["In", 0.3163, 0.5473, 0.8823], ["In", 0.7073, 0.0619, 0.8268], ["In", 0.0146, 0.3413, 0.6973], ["O", 0.9931, 0.6542, 0.6804], ["O", 0.5117, 0.5055, 0.6274], ["In", 0.9911, 0.8072, 0.7122], ["In", 0.9095, 0.5838, 0.8898], ["O", 0.9508, 0.1569, 0.7904], ["O", 0.6865, 0.4957, 0.6808], ["In", 0.1662, 0.6738, 0.9384], ["O", 0.3364, 0.6644, 0.629], ["O", 0.6968, 0.8431, 0.7451], ["O", 0.4884, 0.147, 0.6844], ["O", 0.1593, 0.3312, 0.6257], ["In", 0.8203, 0.4691, 0.6488], ["In", 0.9998, 0.1552, 0.9371], ["O", 0.1605, 0.8212, 0.628], ["In", 0.9792, 0.1544, 0.6397], ["O", 0.4746, 0.5544, 0.9106], ["O", 0.9876, 0.996, 0.9617], ["In", 0.4759, 0.1505, 0.9378]]}, "definitions": "The barrier for holes is the channel's valence edge less the insulator's, and that for electrons is the insulator's conduction edge less the channel's. By our own rule, the glass's valence edge passes over one filled level for every 20 anions, which in oxides usually puts it 0.2 to 0.7 eV under the highest, and with nitrogen can put it further. Its conduction edge passes over up to as many empty levels that are spread over fewer than ten atoms.", "run_times": ["r²SCAN and HSE06 on the channel's crystal (4 atoms): 11 s on 16 vCPUs (Intel Xeon).", "melt, quench and vibrations of the glass with PET-MAD, 6 runs (115 atoms): 1,498 to 3,510 s each on 4 vCPUs (AMD EPYC, Intel Xeon).", "r²SCAN relaxation of the glass in the DFT code, 6 runs (115 atoms): 99 to 531 s each on 16 vCPUs (AMD EPYC, Intel Xeon).", "levels of the glass in the DFT code, once with HSE06 and twice with dielectric-dependent PBE0, 6 runs (115 atoms): 359 to 813 s each on 16 vCPUs (AMD EPYC, Intel Xeon).", "melt and quench of the insulator on the channel with PET-MAD, 10 runs (302 atoms): 942 to 2,006 s each on 16 vCPUs (AMD EPYC, Intel Xeon).", "r²SCAN relaxation of the stack in the DFT code, 10 runs (392 atoms): 394 to 860 s each on 16 vCPUs (AMD EPYC, Intel Xeon)."]}